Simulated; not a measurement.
{"formula": "NbAlB", "space_group": "Cmcm", "property": "optical response and colour of a metal", "method": {"name": "r²SCAN", "program": "dft", "known_error": "In our tests on 21 metals, its reflectance near 633 nm missed the measured one by 4 percentage points in the median, but by 19 to 28 in copper, TiN and AuAl₂, and in an earlier test by 38 in VN."}, "notes": ["The spectrum is that of independent particles, without local fields or spin–orbit coupling. The free electrons' damping isn't calculated, but taken as 0.1 eV. The transitions between bands are smeared by 0.1 eV, and their lifetimes, which would smooth peaks and dips, are left out.", "A reflectance is a flat surface's at normal incidence, and the colour is that of its mirror reflection in daylight. They and ε are means over polarisations. The film is free-standing and has that mean ε, and the sunlight is AM1.5G. The sphere is far smaller than the wavelength, and a value for a range is a mean over photon energy.", "The lowest plasmon is taken as the first energy at which ε₁ rises through zero with an ε₂ under 2, or under 5 if that zero is sharp. The strongest peak of energy loss can lie far higher. Over 8 eV ε₁ often grazes zero, so the plasmon can be many eV wide, and another zero could have counted. Its energy hasn't been tested against measurement."], "values": {"unscreened_plasma_energy_of_free_electrons_eV": 4.75, "least_unscreened_plasma_energy_over_polarisations_eV": 2.62, "polarisation_of_plasmon_and_onset": "along a", "lowest_plasmon_eV": 20.45, "interband_onset_eV": null, "reflectance_percent": {"450 nm": 50, "550 nm": 46, "633 nm": 42, "650 nm": 41}, "permittivity_at_633_nm": {"ε1": 15, "ε2": 13}, "interband_ε2": {"0.5 eV": 23, "0.75 eV": 18, "1 eV": 13, "1.25 eV": 9.6, "1.5 eV": 10, "2 eV": 13, "3 eV": 22, "5 eV": 15}, "colour_CIELAB": {"L*": 73, "a*": -2, "b*": -5, "C*": 5}, "sunlight_absorbed_by_an_opaque_piece_percent": 50, "daylight_through_a_10_nm_film_percent": 24, "width_of_hyperbolic_range_eV": 0.14, "absorption_of_a_small_sphere_in_water_um2_per_um3": {"400 to 700 nm": 7.3, "700 to 1350 nm": 7.2}, "mean_interband_ε2_from_800_to_2500_nm": 14}, "structure": {"cell": {"a": 3.33, "b": 14.638, "c": 3.109}, "sites": [["Nb", "4c", 0, 0.0885, 0.25], ["Al", "4c", 0, 0.2992, 0.25], ["B", "4c", 0, 0.4697, 0.25]], "relaxed_in": "r²SCAN", "starting_structure": "a calculated one from the Alexandria database"}, "ground_state": {"method": "r²SCAN", "program": "dft", "energy_above_hull_meV_per_atom": 84, "magnetic_order": "none"}, "notes_on_the_results": {"notes": ["The free electrons' plasma energy is 4.75 eV (5.8 along a, 2.6 along b and 5.2 along c). The plasmon is given for light polarised along a, where the crystal conducts best. That polarisation's ε₁ first rises through zero at 1.40 eV, but with an ε₂ of 8.7 that is too damped to count as a plasmon. The lowest zero that is sharp, or has little loss, is the plasmon at 20.45 eV.", "Up to 8 eV, the mean ε₂ of the transitions between bands has a local peak of 23 at 3.2 eV. For light polarised along a, the ε₂ of the transitions between bands is already over 1 at 0.3 eV, the lowest energy that is looked at, so no onset is given. A clear window, in which it stays under 1 just above the plasmon, is looked for only where the plasmon lies under 5 eV.", "At 633 nm, by axis, ε is 10 + 9.3i along a, 20 + 17i along b and 15 + 12i along c. Depending on the polarisation, it reflects 36% along a, 48% along b and 42% along c, a contrast of 12 points.", "Between 0.5 and 5 eV, a small sphere of it in water absorbs with its most prominent peak at 1.32 eV, where its cross-section for each volume is 11 μm² per μm³ and ε is −2.6 + 8.7i for the polarisation that absorbs most. By 5 eV that cross-section has risen further, to 35. The sphere's plasmon needs ε₁ near −3.5 and a small ε₂.", "From 1.01 eV to 1.15 eV the crystal is hyperbolic: ε₁ is negative for one polarisation and positive for another, and in both larger in size than ε₂. The loss matters least at 1.07 eV, where ε is −15 + 12i along a, 15 + 13i along b and −11 + 13i along c. Its lower end is set by the positive ε₁, and just beyond it ε is 14 + 14i along b. Its upper end is set by the negative ε₁, and just beyond it ε is −10 + 10i along a."]}, "run_times": {"this_property": ["r²SCAN single point with independent-particle optics (6 atoms, 800 k-points, 55 bands, k·p interpolation between the k-points): 71 s on 4 vCPUs (Intel Xeon)."]}}